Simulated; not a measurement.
{"formula": "LaMg2Zn4", "space_group": "I4/mmm", "property": "Bader charges", "method": {"name": "r²SCAN, with Bader's analysis of the density", "program": "our DFT code", "known_error": "In our tests on over 100 crystals, our DFT code's and VASP's mean charges of an element differed by 0.01 e in the median, and by about 0.3 e at most, in perchlorates, where our DFT code's match a calculation with all the electrons."}, "notes": ["A Bader charge is not an oxidation state: in a salt it's usually smaller, and in an alloy it also counts how the atoms share the space.", "Our own script averages the atoms' charges, and gives any maximum of the density on a bond between two like atoms of a non-metal or metalloid to those atoms.", "Electrons between the atoms, as in an electride, count as an atom's unless the density has a maximum there."], "values": {"mean_charges_e": {"La": 1.35, "Mg": 1.49, "Zn": -1.08}, "mean_basin_volumes_Å3": {"La": 23.4, "Mg": 6.8, "Zn": 24.6}}, "structure": {"cell": {"a": 6.968, "c": 5.58}, "sites": [["La", "2a", 0, 0, 0], ["Mg", "4d", 0, 0.5, 0.25], ["Zn", "8h", 0.3131, 0.3131, 0]], "relaxed_in": "r²SCAN", "starting_structure": "a calculated one from the Alexandria database"}, "ground_state": {"method": "r²SCAN", "program": "our DFT code", "energy_above_hull_meV_per_atom": 36, "magnetic_order": "none"}, "run_times": {"this_property": ["Our DFT code, r²SCAN single point with Bader charges (7 atoms, 9×9×9 k-mesh): 16 s on 4 vCPUs (AMD EPYC)."]}}